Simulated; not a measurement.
{"formula": "NbO2", "space_group": "I4_1/a", "property": "the elastic constants, and the bulk, shear and Young's moduli", "method": {"name": "small strains, starting from the crystal as relaxed in MS2", "program": "VASP 6.6.1", "run_in": "MS2", "as_run": ["VASP strained the relaxed crystal, in MS2."], "in_general": "The cell is strained slightly along each independent direction, its atoms are relaxed, and the elastic constants are read from the stresses, in the ground state's own method and magnetic order. The moduli are Hill's means for a dense polycrystal at 0 K. They say how a perfect crystal gives at first, and nothing of when it yields or breaks. Our DFT code, VASP or ABINIT gives the forces and stresses, and our own scripts fit the constants to them. Outside our DFT code they also relax the atoms, and they correct VASP's stress for its cutoff."}, "notes": ["VASP strained the relaxed crystal, in MS2."], "caution": "Some of these results are doubtful; see the notes after them.", "structure": {"origin_choice": 2, "cell": {"a": 13.707, "c": 5.993}, "sites": [["Nb", "16f", 0.1134, 0.1242, 0.4737], ["Nb", "16f", 0.1253, 0.3845, 0.2203], ["O", "16f", 0.0129, 0.374, -0.0112], ["O", "16f", 0.0263, 0.3757, 0.5038], ["O", "16f", 0.1248, 0.0238, 0.7483], ["O", "16f", 0.1251, 0.0128, 0.2577]], "relaxed_in": "MS2", "starting_structure": "a measured one from the Crystallography Open Database"}, "values": {"bulk_modulus_in_GPa": null, "shear_modulus_in_GPa": null, "Young's_modulus_in_GPa": null}, "notes_on_the_results": {"notes": ["Stiffness: no reliable result. Two cells with opposite strains lie on average 0.07 meV per atom lower than they would if their stress were linear in the strain, so the stresses give no reliable elastic constants. That happens where the atoms are about to shift off their places, and any strain of that kind tips them.", "A linear fit to the stresses all the same gives, in GPa, C₁₁ = 386, C₁₂ = 119, C₁₃ = 178, C₃₃ = 383, C₄₄ = 87.8, C₆₆ = 54.8, C₁₆ = −0.6 (atoms relaxed under strains of about 1%, x along a and y in the plane of a and b). Hill's mean of those gives a bulk modulus of 233 GPa and a shear modulus of 88.0 GPa. These numbers may be far off, and don't count as results."]}, "run_times": {"this_calculation": ["The learned potential PET-OMat, finite-difference Hessian to precondition DFT's relaxation, 5 runs (48 atoms): 15 to 26 s each on 4 vCPUs (AMD EPYC), summing to 1.7 min.", "VASP, MS2 relaxation in a fixed cell for the elastic constants, 5 runs (48 atoms, 160 k-points): from 34 min (3 steps) to 4.5 h (8 steps) on 32 vCPUs (AMD EPYC), summing to 14 h.", "Together these used 443 vCPU-hours."]}}